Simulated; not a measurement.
{"formula": "Ca4Pd3", "space_group": "C2/m", "property": "optical response and colour of a metal", "method": {"name": "r²SCAN", "program": "dft", "known_error": "In our tests on 21 metals, its reflectance near 633 nm missed the measured one by 4 percentage points in the median, but by 19 to 28 in copper, TiN and AuAl₂, and in an earlier test by 38 in VN."}, "notes": ["The spectrum is that of independent particles, without local fields or spin–orbit coupling. The free electrons' damping isn't calculated, but taken as 0.1 eV. The transitions between bands are smeared by 0.1 eV, and their lifetimes, which would smooth peaks and dips, are left out.", "A reflectance is a flat surface's at normal incidence, and the colour is that of its mirror reflection in daylight. They and ε are means over polarisations. The film is free-standing and has that mean ε, and the sunlight is AM1.5G. The sphere is far smaller than the wavelength, and a value for a range is a mean over photon energy.", "The lowest plasmon is taken as the first energy at which ε₁ rises through zero with an ε₂ under 2, or under 5 if that zero is sharp. The strongest peak of energy loss can lie far higher. Over 8 eV ε₁ often grazes zero, so the plasmon can be many eV wide, and another zero could have counted. Its energy hasn't been tested against measurement."], "caution": "The crystal's structure or ground state is in some doubt; see the notes after the results.", "structure": {"cell": {"a": 13.888, "b": 4.604, "c": 5.997, "beta": 107.69}, "sites": [["Ca", "4i", 0.1631, 0, 0.792], ["Ca", "4i", 0.4125, 0, 0.7153], ["Pd", "2a", 0, 0, 0], ["Pd", "4i", 0.2172, 0, 0.3231]], "relaxed_in": "r²SCAN", "starting_structure": "a calculated one from the Alexandria database"}, "values": {"unscreened_plasma_energy_of_free_electrons_eV": 3.94, "least_unscreened_plasma_energy_over_polarisations_eV": 3.35, "polarisation_of_plasmon_and_onset": "in the direction in which the crystal conducts best", "lowest_plasmon_eV": 9.12, "interband_onset_eV": null, "reflectance_percent": {"450 nm": 36, "550 nm": 48, "633 nm": 62, "650 nm": 64}, "permittivity_at_633_nm": {"ε1": -6.2, "ε2": 7.1}, "interband_ε2": {"0.5 eV": 53, "0.75 eV": 25, "1 eV": 18, "1.25 eV": 16, "1.5 eV": 14, "2 eV": 6.5, "3 eV": 5.2, "5 eV": 3.8}, "plasmonic_quality_−ε1/ε2_at_633_nm": 0.88, "colour_CIELAB": {"L*": 76, "a*": 6, "b*": 14, "C*": 16}, "sunlight_absorbed_by_an_opaque_piece_percent": 40, "daylight_through_a_10_nm_film_percent": 54, "width_of_hyperbolic_range_eV": 0.0, "absorption_of_a_small_sphere_in_water_um2_per_um3": {"400 to 700 nm": 39, "700 to 1350 nm": 7.2}, "mean_interband_ε2_from_800_to_2500_nm": 22}, "ground_state": {"method": "r²SCAN", "program": "dft", "energy_above_hull_meV_per_atom": 60, "magnetic_order": "none"}, "notes_on_the_results": {"notes": ["The free electrons' plasma energy is 3.94 eV (4.7 at 40° from a, 3.6 at 22° from c and 3.3 along b). The plasmon is given for light polarised in the direction in which the crystal conducts best. That polarisation's ε₁ first rises through zero at 5.19 eV, but with an ε₂ of 3.0 that is too damped to count as a plasmon. With such a loss a zero counts only if its width is under a fifth of its energy, and this one's width is 4.34 eV. The lowest zero that is sharp, or has little loss, is the plasmon at 9.12 eV.", "For light polarised in the direction in which the crystal conducts best, the ε₂ of the transitions between bands is already over 1 at 0.3 eV, the lowest energy that is looked at, so no onset is given. A clear window, in which it stays under 1 just above the plasmon, is looked for only where the plasmon lies under 5 eV.", "At 633 nm, depending on the polarisation, the reflectance runs from 59 to 65%, a contrast of 6 points.", "The absorption of a small sphere of it in water has no strong, clear peak between 0.5 and 5 eV, but rises to 79 μm² per μm³ by 5 eV. The sphere's plasmon needs ε₁ near −3.5 and a small ε₂.", "From 2.89 eV to 4.02 eV, ε₁ is negative for one polarisation and positive for another, and that is the widest of several such stretches. But to count as hyperbolic it has to be larger in size than ε₂ in both, and no such range is 0.05 eV wide. Within that stretch it comes nearest at 3.21 eV, where ε is −0.99 + 5.6i at 54° from c and 0.90 + 5.2i along b.", "The remaining notes are on the crystal's structure and ground state.", "Another structure of this formula, one built by analogy with a form of Ca₄Rh₃, in space group C2/c, lies 54 meV per atom below the crystal."]}, "run_times": {"this_property": ["r²SCAN single point with independent-particle optics (7 atoms, 360 k-points, 180-point k-mesh for the optics, 134 bands, k·p interpolation between the k-points): 2.9 min on 4 vCPUs (Intel Xeon)."]}}